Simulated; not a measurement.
{"formula": "Eu2V2O7", "space_group": "C2/m", "property": "Mössbauer parameters", "of": {"nucleus": "151Eu"}, "method": {"name": "r²SCAN", "program": "dft", "known_error": "In our tests its isomer shifts missed 26 measured ones by 1.3 mm/s on average, of a range of 14."}, "notes": ["The parameters are for atoms at rest. Velocities are for the γ ray of 21.54 keV. The coupling is eQVzz, for the ground level's tabulated quadrupole moment Q of +903 mb (Stone, IAEA, INDC(NDS)-0833, 2021).", "The isomer shift is against EuF₃, from the density at the nucleus by a straight line that is fitted to the measured shifts of 26 sites. It spreads the shifts of Eu(II) about half as widely again as they are measured. For Eu(III) it has held only in oxides and a fluoride. Beside Cl and Br, r²SCAN left that ion partly divalent, and its shift 4 mm/s too low. We haven't compared this nucleus's calculated couplings with measured ones.", "Spin–orbit coupling is left out, which can move the gradients at and beside Eu. In our tests it moved some heavy elements' by next to nothing, and Bi's in Bi₂Se₃ by over half.", "The gradients are those of the magnetic state, whose order, uneven filling of the orbitals or slight distortion can give a site a gradient or an asymmetry that the structure's symmetry forbids.", "In a metal, Eu that is really trivalent or of intermediate valence can come out too nearly divalent, with a shift that is several mm/s too low.", "The remaining notes are on the crystal's structure and ground state.", "r²SCAN can make the volume of a compound of divalent Eu 5% too small.", "r²SCAN can choose the wrong magnetic order in a metal."], "caution": "The crystal's structure or ground state is in some doubt; see the notes after the results.", "values": {"sites": {"Eu": {"isomer_shift_mm_per_s": -8.4, "quadrupole_coupling_mm_per_s": null}}}, "structure": {"cell": {"a": 7.39, "b": 9.475, "c": 5.018, "beta": 101.68}, "sites": [["Eu", "4g", 0, 0.302, 0], ["V", "4i", 0.223, 0, 0.4146], ["O", "2c", 0, 0, 0.5], ["O", "4i", 0.3814, 0, 0.7152], ["O", "8j", 0.2415, 0.1487, 0.2254]], "relaxed_in": "r²SCAN", "starting_structure": "a calculated one from the Alexandria database"}, "ground_state": {"method": "r²SCAN", "program": "dft", "energy_above_hull_meV_per_atom": 35, "magnetic_order": "ferromagnetic"}, "notes_on_the_results": {"notes": ["At Eu the calculation gives a quadrupole coupling eQVzz of +17.09 mm/s, from Vzz = +13.6 along c and η = 0.81, with Vzz in 10²¹ V/m².", "No quadrupole coupling is given as a value, since the f shell isn't half full, and this calculation can't be relied on for which of its orbitals are filled.", "No hyperfine field is given, since in our tests at Eu and Gd its contact part was 3 to 8 times the whole measured field.", "The remaining notes are on the crystal's structure and ground state.", "The crystal lies 35 meV per atom above another structure of this formula, one built by analogy with a form of Ca₂V₂O₇, in space group P-1.", "r²SCAN puts europium's filled 4f states too high, which often closes a gap, and then makes its magnetic order unreliable. In that functional the crystal's electrons nearly fill whole bands, so the real one may well be a semiconductor."]}, "run_times": {"this_property": ["r²SCAN single point with electric field gradients, 2 runs (11 atoms, spin-polarised): 94 s (576 k-points) and 2.0 min (1,296 k-points) on 16 vCPUs."]}}